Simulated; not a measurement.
{"property": "core-level binding energies and their shifts (XPS)", "surface": "hydroxylated monoclinic HfO₂(-111), with 2.3 terminal OH and 2.3 bridging OH per nm²", "species": "SiH2(NEt2)2 (bis(diethylamino)silane), adsorbed whole. 2 of its N are each bonded to 1 Hf of the surface; its Si is bonded to 1 O of the surface.", "structure_from": "r²SCAN+rVV10 in our DFT code relaxed it, after a search with a learned potential. It's the lowest structure found in which the adsorbate stays whole, and its reactions, which may lead lower, weren't searched for. In that functional it lies at -1.46 eV from the clean slab and the free adsorbate.", "series": ["Core levels after adsorption of the disubstituted silanes, SiH2X2, on hydroxylated monoclinic HfO₂(-111), with 2.3 terminal OH and 2.3 bridging OH per nm², changing the group X", "Core levels after adsorption of SiH2(NEt2)2 on hydroxylated crystalline oxides, changing the oxide", "Core levels after adsorption of SiH2(NEt2)2 on the metals, nitrides and oxides that meet in selective deposition, changing the surface", "Core levels after adsorption of SiH2(NEt2)2 on monoclinic HfO₂(-111), changing how the surface is ended"], "slab": "The slab was cut from the bulk crystal, with 3 trilayers, of which the lowest is held. Water was split on it, at places that were sought with the learned potential PET-MAD and ranked in r²SCAN+rVV10. Its back has the same ending, which is held too. Its pattern was then repeated in a wider cell. Here its cell has 38 H, 104 O, 48 Hf, Si, 8 C and 2 N in all, on 1.75 nm², which makes 0.57 of the added species per nm². A terminal OH can lean over to bridge two Hf at almost no change of energy, so an adsorbate can move it. On the like face of ZrO₂ every OH is bridging.", "definition": "A binding energy is the energy that takes one electron out of that atom's core shell, with the other electrons relaxed and the nuclei held, as in the main line of an X-ray photoelectron spectrum (XPS). It counts from the clean face's vacuum level, with the substrate's own lines held where they are on the clean face, as spectra are aligned in practice. A measured spectrum counts from the sample's Fermi level, and so lies several eV lower, so it's the distances between the lines here, the substrate's included, that compare with one. A shift is this line less the other, so that a positive one is a higher binding energy. Its initial-state part is the change in the depth of the shell's Kohn–Sham level without a hole, and its final-state part is the rest, which is negative where the hole is better screened. Satellites, multiplets and vibrations are left out.", "method": "Plane-wave PAW DFT in VASP 6.6.1, in r²SCAN, HSE06 and PBEsol, all on that one structure, with a cutoff of 450 eV, real-space projectors, Gaussian smearing of 0.05 eV, the Γ point, and the Coulomb kernel cut off across the vacuum. The PAW files are H, O, Hf_sv_GW, Si_GW, C and N_GW. Each energy is the difference of two self-consistent total energies, with and without the hole (ΔSCF). The hole is spherical and has no spin, and the rest of the core is frozen. The runs have no spin. The electron leaves the slab. Our own classical correction turns the thin slab, with a hole in every cell, into a thick solid with one hole. It treats the hole as a charge in a layered dielectric (after Komsa and Pasquarello, Phys. Rev. Lett. 110, 095505, 2013), whose permittivity is the slab's own answer to a field in r²SCAN. With a hole the bands' fillings are held, with few or no empty bands, so VASP's warnings of too few bands and of their order are expected. The energy is minimised until a step gains under 3 meV, or for at most 16 steps (twice, if those still gain over 30), in PBEsol from the ground state's orbitals, and then in each other functional from the last one's. That aims at the state which grows out of the ground state, though where the hole pulls an empty level down, electrons can drift into it. Charges are Bader's, from critic2, and count the hole's own. They're only a rough guide to a shift, since a hole makes its atom's basin swell, and the border between two atoms of one element moves easily. So a species' gain of Bader electrons overstates what the hole draws from the slab, most of all where its atom is bonded to the surface. A bond here is a distance within about 0.4 Å of the sum of two covalent radii.", "scale": "The calculation gives only differences, so each functional is made to match one measured line of each element, which no shift depends on: Si 2p3/2 at 107.1 eV in SiH4 gas (our estimate from the 107.3 eV that Ozaki et al., 2016 give for Si 2p, which we take for the doublet's centre); N 1s at 405.52 eV in NH3 gas (as given by Jana and Herbert, 2023); C 1s at 290.84 eV in CH4 gas (as given by Wang and Chong, 2025); Hf 4f7/2 at 14.2 eV from the Fermi level in hafnium (as given by the X-Ray Data Booklet), with HSE06 made to match r²SCAN on HfCl4 gas instead; O 1s at 539.9 eV in H2O gas (as given by Ozaki et al., 2016). ", "known_errors": "Our lab check was on OH, water and small molecules on oxides, half of them on TiO₂. r²SCAN missed 14 measured shifts between two lines of one element in one sample by 0.30 eV on average, or 11% of their mean size (HSE06 by 0.31 eV and PBEsol by 0.29 eV), and by 1.1 at most, and had the right sign in 14 of the 14 of 0.2 eV or more. It missed 4 distances between lines of unlike elements by 0.34 eV on average, or 0.16% (HSE06 by 0.26 eV and PBEsol by 0.53 eV), and by 0.5 at most. That met our own marks. It had no case like this one, with such a species on this sort of substrate, so these values' errors may be larger. A transition metal's own line in a compound is less sure: r²SCAN missed 6 measured shifts of Ti, Cr, Fe and Co between gases by 0.45 eV on average, or 18% (HSE06 by 0.30 eV). The scale of Hf is set in a metallic crystal, and carries over to other materials less well. On such scales r²SCAN's binding energies of gases were off from measurements by -0.1 to +0.1 eV for Sn, -1.2 to -0.3 eV for Ti, -1.1 to -0.3 eV for Cr, +0.3 to +0.4 eV for Fe and +0.2 to +0.9 eV for Co (at most 0.3%), and no other element was tested. A distance between such a line and another element's has that error too, and shifts between like compounds should be surer. On the molecules by which we chose the PAW files, r²SCAN's shifts differed on average from those of all-electron PySCF, whose whole core relaxes, by 0.18 eV for Si (7%; 6 molecules; 0.11 eV in the final-state part alone), 0.04 eV for N (1%; 8 molecules; 0.02 eV in the final-state part alone), 0.05 eV for C (1%; 10 molecules; 0.03 eV in the final-state part alone), 0.04 eV for Hf (2%; 3 molecules; 0.25 eV in the final-state part alone) and 0.03 eV for O (2%; 8 molecules; 0.05 eV in the final-state part alone). In tests on a few insulators and semiconductors, a line moved by 0.03 eV on average and 0.16 at most with the holes twice as far apart, at the same coverage (21 holes, in PBEsol); by 0.03 eV on average and 0.10 at most with a thicker slab (9 holes, in PBEsol); by 0.01 eV on average and 0.08 at most with a finer k-mesh (15 holes, in PBEsol); by 0.03 eV on average and 0.13 at most with a cutoff of 600 eV and exact projectors (9 holes, in r²SCAN). Between our thin slabs of one compound, the distance of the substrate's own lines from each other varies by up to about 0.4 eV (0.7 in SrTiO₃). No shift of a surface species from a free molecule was checked against measurements, and such a one also has the error of the face's vacuum level. The lines are for this coverage, and include the field of the species in the other cells. In three PBEsol tests outside metals, a quarter of the coverage moved a line by 0.14 to 0.37 eV, or 14 to 27% of the species' change to the vacuum level. A line also depends on its structure: bonds 0.02 Å shorter moved one molecule's Hf 4f by 0.22 eV.", "substrate": {"about": "Its own lines are of a hole on one atom near the clean slab's middle, which is only 5 Å under its outermost atoms, moved by their initial-state shifts to the mean of that element's atoms there.", "binding_energy_eV": {"Hf 4f7/2": {"r²SCAN": 21.33, "HSE06": 21.31, "PBEsol": 20.97}, "O 1s": {"r²SCAN": 535.2, "HSE06": 535.2, "PBEsol": 535.35}}, "standard_deviation_of_those_atoms'_levels_in_r²SCAN_eV": {"Hf": 0.05, "O": 0.21}, "electronic_permittivity_in_the_slab's_middle_in_r²SCAN": 4.5, "change_of_the_vacuum_level_from_the_clean_face's_in_r²SCAN_eV": -0.34}, "lines": [{"line": "Si 2p3/2", "atom": "Si1", "which_is": "Si in SiH2(NEt2)2, bonded to 2 H and 2 N, and to O of the surface", "atoms_like_it_with_itself": 1, "bond_lengths_ang": {"H": [1.47, 1.5], "N": [1.93, 1.98], "surface O": [1.72]}, "height_over_the_clean_face's_outermost_heavy_atom_ang": 0.7, "binding_energy_eV": {"r²SCAN": 105.7, "HSE06": 105.77, "PBEsol": 105.61}, "shifts": [{"from": "free SiH2(NEt2)2's Si bonded to 2 H and 2 N", "eV": {"r²SCAN": -0.42, "HSE06": -0.39, "PBEsol": -0.45}, "initial-state_part_in_r²SCAN_eV": 0.86, "final-state_part_in_r²SCAN_eV": -1.28}], "in_r²SCAN": {"bader_charge_without_and_with_the_hole_e": [2.87, 2.4], "species'_gain_of_bader_electrons_with_the_hole": 0.31, "correction_for_the_hole's_images_already_included_eV": 2.13}}, {"line": "N 1s", "atom": "N2", "which_is": "N in SiH2(NEt2)2, bonded to 2 C and Si, and to Hf of the surface", "atoms_like_it_with_itself": 2, "bond_lengths_ang": {"C": [1.49, 1.49], "Si": [1.93], "surface Hf": [2.42]}, "height_over_the_clean_face's_outermost_heavy_atom_ang": 0.7, "binding_energy_eV": {"r²SCAN": 402.83, "HSE06": 402.9, "PBEsol": 402.99}, "shifts": [{"from": "free SiH2(NEt2)2's N bonded to 2 C and Si", "eV": {"r²SCAN": -0.71, "HSE06": -0.68, "PBEsol": -0.72}, "initial-state_part_in_r²SCAN_eV": 0.63, "final-state_part_in_r²SCAN_eV": -1.34}], "in_r²SCAN": {"bader_charge_without_and_with_the_hole_e": [-1.42, -1.28], "species'_gain_of_bader_electrons_with_the_hole": 0.2, "range_of_the_like_atoms'_initial-state_shifts_from_this_one_eV": [0.0, 0.19], "correction_for_the_hole's_images_already_included_eV": 2.14}}, {"line": "C 1s", "atom": "C3", "which_is": "C in SiH2(NEt2)2, bonded to 2 H, N and C", "atoms_like_it_with_itself": 4, "bond_lengths_ang": {"H": [1.09, 1.09], "N": [1.49], "C": [1.53]}, "height_over_the_clean_face's_outermost_heavy_atom_ang": 1.7, "binding_energy_eV": {"r²SCAN": 290.17, "HSE06": 290.21, "PBEsol": 290.18}, "shifts": [{"from": "free SiH2(NEt2)2's C bonded to 2 H, N and C", "eV": {"r²SCAN": -0.99, "HSE06": -0.99, "PBEsol": -1.0}, "initial-state_part_in_r²SCAN_eV": 0.14, "final-state_part_in_r²SCAN_eV": -1.13}], "in_r²SCAN": {"bader_charge_without_and_with_the_hole_e": [0.35, -0.78], "species'_gain_of_bader_electrons_with_the_hole": 0.15, "range_of_the_like_atoms'_initial-state_shifts_from_this_one_eV": [-0.27, 0.3], "correction_for_the_hole's_images_already_included_eV": 2.23}}, {"line": "C 1s", "atom": "C4", "which_is": "C in SiH2(NEt2)2, bonded to 3 H and C", "atoms_like_it_with_itself": 4, "bond_lengths_ang": {"H": [1.09, 1.09, 1.09], "C": [1.52]}, "height_over_the_clean_face's_outermost_heavy_atom_ang": 1.6, "binding_energy_eV": {"r²SCAN": 289.48, "HSE06": 289.5, "PBEsol": 289.48}, "shifts": [{"from": "free SiH2(NEt2)2's C bonded to 3 H and C", "eV": {"r²SCAN": -0.72, "HSE06": -0.71, "PBEsol": -0.75}, "initial-state_part_in_r²SCAN_eV": 0.32, "final-state_part_in_r²SCAN_eV": -1.04}], "in_r²SCAN": {"bader_charge_without_and_with_the_hole_e": [0.01, -1.1], "species'_gain_of_bader_electrons_with_the_hole": 0.12, "range_of_the_like_atoms'_initial-state_shifts_from_this_one_eV": [-0.05, 0.31], "correction_for_the_hole's_images_already_included_eV": 2.21}}, {"line": "Hf 4f7/2", "atom": "Hf5", "which_is": "surface Hf bonded to 6 O, and to N of the species", "atoms_like_it_with_itself": 2, "bond_lengths_ang": {"O": [2.01, 2.14, 2.15, 2.16, 2.16, 2.33], "species N": [2.33]}, "height_over_the_clean_face's_outermost_heavy_atom_ang": -1.5, "binding_energy_eV": {"r²SCAN": 21.35, "HSE06": 21.34, "PBEsol": 21.0}, "shifts": [{"from": "the substrate's own line", "eV": {"r²SCAN": 0.02, "HSE06": 0.03, "PBEsol": 0.02}, "initial-state_part_in_r²SCAN_eV": 0.0, "final-state_part_in_r²SCAN_eV": 0.02}], "in_r²SCAN": {"bader_charge_without_and_with_the_hole_e": [2.64, 2.75], "range_of_the_like_atoms'_initial-state_shifts_from_this_one_eV": [0.0, 0.18], "correction_for_the_hole's_images_already_included_eV": 1.94}}, {"line": "O 1s", "atom": "O6", "which_is": "surface O bonded to 3 Hf, and to Si of the species", "atoms_like_it_with_itself": 1, "bond_lengths_ang": {"Hf": [2.31, 2.33, 2.4], "species Si": [1.72]}, "height_over_the_clean_face's_outermost_heavy_atom_ang": -0.9, "binding_energy_eV": {"r²SCAN": 536.07, "HSE06": 536.05, "PBEsol": 536.13}, "shifts": [{"from": "the substrate's own line", "eV": {"r²SCAN": 0.87, "HSE06": 0.86, "PBEsol": 0.78}, "initial-state_part_in_r²SCAN_eV": 0.53, "final-state_part_in_r²SCAN_eV": 0.34}], "in_r²SCAN": {"bader_charge_without_and_with_the_hole_e": [-1.52, -0.91], "correction_for_the_hole's_images_already_included_eV": 1.99}}], "agreement_of_the_functionals": {"shifts_whose_sign_they_agree_on": 5, "shifts_whose_sign_they_disagree_on": 0, "other_shifts_within_0.1_eV_of_zero_in_one_or_more": 1, "their_mean_span": "0.04 eV, or 7% of the shifts' mean size"}, "clean_face's_top_atoms'_binding_energies_in_r²SCAN_eV": ["O bonded to H and Hf, 0.0 Å deep: 535.96", "Hf bonded to 7 O, 1.9 Å deep: 21.28", "Hf bonded to 7 O, 2.2 Å deep: 21.59", "O bonded to H and 2 Hf, 0.6 Å deep: 536.22", "O bonded to 3 Hf, 1.3 Å deep: 534.75", "O bonded to 3 Hf, 1.2 Å deep: 535.15", "Hf bonded to 6 O, 1.9 Å deep: 21.52", "O bonded to 4 Hf, 2.8 Å deep: 535.51", "O bonded to 3 Hf, 2.0 Å deep: 534.75", "O bonded to 3 Hf, 1.7 Å deep: 535.11", "O bonded to 3 Hf, 3.2 Å deep: 535.19"], "structure": {"about": "In Å, with z along the outward normal. The atoms with lines are numbered, and the rest of the species and the slab's nearest atoms follow.", "cell_ang": [[14.53, 0.0, 0.0], [-5.945, 12.018, 0.0], [0.0, 0.0, 25.0]], "atoms": ["Si1 0.00 0.00 0.00", "N2 -0.95 -1.68 -0.03", "C3 2.11 1.62 1.01", "C4 0.78 4.13 0.87", "Hf5 1.53 1.58 -2.24", "O6 -0.31 0.27 -1.67", "H 1.23 -0.69 0.42", "H -0.96 0.56 1.02", "C 0.02 -2.42 2.22", "C -0.15 -2.68 0.73", "C -2.30 -1.59 0.58", "C -2.99 -2.92 0.89", "H 0.56 -1.49 2.42", "H -0.93 -2.37 2.75", "H 0.60 -3.23 2.66", "H 0.83 -2.74 0.26", "H -0.60 -3.67 0.59", "H -2.24 -1.02 1.52", "H -2.93 -1.01 -0.08", "H -2.79 -3.67 0.13", "H -4.07 -2.76 0.94", "H -2.67 -3.34 1.84", "C 1.68 1.42 2.46", "N 1.00 1.71 0.03", "C 0.12 2.85 0.39", "H 1.15 0.48 2.60", "H 1.03 2.22 2.83", "H 2.57 1.40 3.10", "H 2.75 2.50 0.92", "H 2.73 0.77 0.73", "H -0.53 3.09 -0.47", "H -0.59 2.53 1.17", "H 1.25 4.01 1.84", "H 1.53 4.49 0.17", "H 0.01 4.90 0.97", "H -2.15 1.25 0.06", "H 3.50 0.30 -1.01", "H -3.96 0.42 -0.99", "O 3.37 2.24 -2.68", "O 1.72 0.12 -3.79", "O -0.09 2.35 -3.42", "O 1.53 3.72 -1.99", "O 2.68 -0.06 -1.43", "O 0.52 -5.06 -0.81", "Hf -1.02 -1.79 -2.45", "Hf -1.99 1.70 -2.63", "O -2.93 -2.48 -1.99", "O -4.76 -0.04 -1.38", "H 0.37 6.36 -0.99", "O -2.66 1.48 -0.73", "O -1.95 3.82 -2.50", "H 2.46 6.88 -0.20", "O -0.45 5.97 -1.40", "H -0.95 -5.76 -0.99", "O 4.88 1.31 -0.73", "O 1.05 -2.27 -2.37", "O -2.45 -0.25 -3.27", "Hf -2.88 -4.60 -2.43", "H 1.21 -5.53 -0.34"]}, "run_times": ["the ground state of a slab in VASP, in PBEsol and then r²SCAN and then HSE06, with its answer to a field (201 atoms): 10,676 s on 16 vCPUs (AMD EPYC).", "a core hole of a slab in VASP, in PBEsol and then r²SCAN and then HSE06, 6 runs (201 atoms): 6,581 to 7,509 s each on 16 vCPUs (AMD EPYC, Intel Xeon)."]}